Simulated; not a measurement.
{"formula": "Bi2P4O13", "space_group": "C2/c", "property": "spin–orbit splittings at the band edges", "method": {"name": "r²SCAN with spin–orbit coupling", "program": "dft", "known_error": "In our tests on 11 semiconductors with no atom heavier than tellurium, r²SCAN's split-off energies were typically 5% under the measured ones (in Carrier and Wei, arXiv:cond-mat/0403409), while its gaps are usually too narrow, and its spin splittings have had only one test against measurement (Sakano et al., arXiv:1205.3005)."}, "notes": ["The bands, and so the gap, were made self-consistent with spin–orbit coupling, with no atom moved.", "The crystal has an inversion, which with time reversal keeps every level twofold, so no band's spins are split.", "Coordinates of k are in the reciprocal axes of the conventional cell.", "The remaining notes are on the crystal's structure and ground state.", "With spin–orbit coupling a gap in r²SCAN is usually too narrow, so it needn't be nearer the real one than the gap without."], "values": {"r²SCAN_gap_without_the_coupling_eV": 5.37, "r²SCAN_gap_with_the_coupling_eV": 4.37, "valence_top_at": "Γ", "conduction_bottom_at": "near k = (0.08, 0.36, 0)", "valence_spin_splitting_meV": 0, "valence_spin_splitting_coefficient_α_eV_Å": 0, "conduction_spin_splitting_meV": 0, "conduction_spin_splitting_coefficient_α_eV_Å": 0}, "structure": {"cell": {"a": 12.035, "b": 6.906, "c": 13.291, "beta": 106.4}, "sites": [["Bi", "8f", 0.1963, -0.0003, 0.0597], ["P", "8f", 0.0105, 0.3569, 0.3632], ["P", "8f", 0.2303, 0.4942, 0.1592], ["O", "4e", 0, 0.267, 0.25], ["O", "8f", 0.0018, 0.1941, 0.4343], ["O", "8f", 0.0966, 0.4994, 0.1569], ["O", "8f", 0.112, 0.4926, 0.3935], ["O", "8f", 0.1999, 0.0061, 0.7272], ["O", "8f", 0.2476, 0.1802, 0.9025], ["O", "8f", 0.249, 0.3276, 0.5988]], "relaxed_in": "r²SCAN", "starting_structure": "a measured one from the Crystallography Open Database"}, "ground_state": {"method": "r²SCAN", "program": "dft", "energy_above_hull_meV_per_atom": 0, "magnetic_order": "none"}, "notes_on_the_results": {"notes": ["Without the coupling, neither edge is a threefold level that lies clear of the other bands, so no split-off energy is given.", "The remaining notes are on the crystal's structure and ground state.", "Without spin–orbit coupling, a wide gap in r²SCAN of an oxide of Bi is typically within about 10% of the measured edge of absorption."]}, "run_times": {"this_property": ["r²SCAN+SOC single point with band energies (38 atoms, 24 k-points, with a search for the band edges over many further k-points): 31 s on 16 vCPUs (AMD EPYC)."]}}